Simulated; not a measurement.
{"formula": "AgNb3S6", "space_group": "P6_3/mcm", "property": "optical response and colour of a metal", "method": {"name": "r²SCAN", "program": "dft", "known_error": "In our tests on 21 metals, its reflectance near 633 nm missed the measured one by 4 percentage points in the median, but by 19 to 28 in copper, TiN and AuAl₂, and in an earlier test by 38 in VN."}, "notes": ["The spectrum is that of independent particles, without local fields or spin–orbit coupling. The free electrons' damping isn't calculated, but taken as 0.1 eV. The transitions between bands are smeared by 0.1 eV, and their lifetimes, which would smooth peaks and dips, are left out.", "A reflectance is a flat surface's at normal incidence, and the colour is that of its mirror reflection in daylight. They and ε are means over polarisations. The film is free-standing and has that mean ε, and the sunlight is AM1.5G. The sphere is far smaller than the wavelength, and a value for a range is a mean over photon energy.", "The lowest plasmon is taken as the first energy at which ε₁ rises through zero with an ε₂ under 2, or under 5 if that zero is sharp. The strongest peak of energy loss can lie far higher."], "structure": {"cell": {"a": 5.853, "c": 13.407}, "sites": [["Ag", "2b", 0, 0, 0], ["Nb", "2a", 0, 0, 0.25], ["Nb", "4c", "1/3", "2/3", 0.25], ["S", "12k", 0.3381, 0, 0.1351]], "relaxed_in": "r²SCAN", "starting_structure": "a guess, made by putting other elements into another crystal's structure, and relaxing or resizing it with learned potentials"}, "values": {"unscreened_plasma_energy_of_free_electrons_eV": 2.5, "least_unscreened_plasma_energy_over_polarisations_eV": 0.88, "polarisation_of_plasmon_and_onset": "across c", "lowest_plasmon_eV": 0.94, "interband_onset_eV": null, "width_of_clear_window_above_plasmon_eV": 0.8, "reflectance_percent": {"450 nm": 41, "550 nm": 34, "633 nm": 28, "650 nm": 28}, "permittivity_at_633_nm": {"ε1": 11, "ε2": 1.8}, "interband_ε2": {"0.5 eV": 5.3, "0.75 eV": 3.0, "1 eV": 2.2, "1.25 eV": 2.1, "1.5 eV": 1.8, "2 eV": 1.7, "3 eV": 13, "5 eV": 12}, "colour_CIELAB": {"L*": 64, "a*": -1, "b*": -9, "C*": 9}, "sunlight_absorbed_by_an_opaque_piece_percent": 68, "daylight_through_a_10_nm_film_percent": 52, "width_of_hyperbolic_range_eV": 0.57, "absorption_of_a_small_sphere_in_water_um2_per_um3": {"400 to 700 nm": 5.6, "700 to 1350 nm": 3.3}, "mean_interband_ε2_from_800_to_2500_nm": 2.7}, "ground_state": {"method": "r²SCAN", "program": "dft", "energy_above_hull_meV_per_atom": 0, "magnetic_order": "none"}, "notes_on_the_results": {"notes": ["The free electrons' plasma energy is 2.50 eV (3.0 across c and 0.9 along c). The plasmon is given for light polarised across c, where the crystal conducts best. With the transitions between bands, the lowest plasmon lies at 0.94 eV, where that polarisation's ε₁ rises through zero and ε₂, with the free electrons' part, is 1.6. By axis, the lowest plasmons are: 0.94 eV across c and none under 8 eV (a zero at 0.20 eV is too damped) along c.", "Up to 8 eV, the mean ε₂ of the transitions between bands has local peaks of 15 at 2.9 eV and 12 at 4.9 eV. For light polarised across c, the ε₂ of the transitions between bands is already over 1 at 0.3 eV, the lowest energy that is looked at, so no onset is given. But it falls under 1 higher up. Counting only energies below 5 eV, it stays there longest from 0.78 eV, and that stretch ends at 1.74 eV. It stays under 1 from the plasmon up to 1.74 eV, which is a clear window of 0.80 eV.", "At 633 nm, depending on the polarisation, it reflects 32% across c and 22% along c, a contrast of 9 points by the unrounded values.", "Between 0.5 and 5 eV, a small sphere of it in water absorbs with its most prominent peak at 0.84 eV, where its cross-section for each volume is 28 μm² per μm³ and ε is −3.3 + 2.2i for the polarisation that absorbs most. The sphere's plasmon needs ε₁ near −3.5 and a small ε₂.", "From 0.3 eV, the lowest energy that is looked at, to 0.87 eV the crystal is hyperbolic: ε₁ is negative for one polarisation and positive for another, and in both larger in size than ε₂. The loss matters least at 0.34 eV, where ε is −67 + 26i across c and 11 + 7.1i along c. Its upper end is set by the negative ε₁, and just beyond it ε is −1.9 + 1.9i across c."]}, "run_times": {"this_property": ["r²SCAN single point with independent-particle optics (20 atoms, 256 k-points, 240 bands, k·p interpolation between the k-points): 52 s on 16 vCPUs (AMD EPYC)."]}}